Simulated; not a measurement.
{"formula": "CaPuBr6", "space_group": "R-3", "property": "magnetic ground state among collinear orders", "method": {"name": "r²SCAN+rVV10", "program": "dft", "known_error": "On compounds of Ce, Yb and the actinides in our tests, it told rightly whether a magnet has a net moment or is an antiferromagnet in 29 of 41, and gave moments to 30 of 43 that have no magnetic order."}, "notes": ["The moments are spins alone, and a site's is that within a sphere whose radius is about 0.4 of its atom's shortest bond.", "The values with spin–orbit coupling rest on a further run, with no atom moved and the spins started along c. All the others leave it out. A small change in an actinide's spin doesn't show that the coupling matters little.", "A partly filled 5f shell has several states in r²SCAN, and a calculation can end in one that is up to 0.1 eV per atom above the lowest, with another gap and another ranking of the magnetic orders.", "The moments on plutonium are the spins alone, without the orbital moment, which opposes the spin and is usually as large or larger. The real moments on plutonium, and their order, may be quite different, or they may vanish.", "r²SCAN puts the filled 5f levels of plutonium too high and the empty ones too low, so the real gap may be much wider than r²SCAN's, as it was by 1.5 to 2 eV in our tests of three dioxides."], "caution": "Some of these results are doubtful; see the notes after them.", "values": {"magnetic_order": "ferromagnetic", "kind_of_order_is_decided_in_this_method": false, "net_moment_μB_per_formula_unit": 4.0, "magnetisation_T": 0.18, "site_moments_μB": {"Pu": 4.03, "Br": -0.04}, "with_spin_orbit": {"sizes_of_spin_moments_μB": {"Pu": 3.83}, "net_spin_moment_μB_per_formula_unit": 3.86}, "without_it_on_the_same_k_points": {"sizes_of_spin_moments_μB": {"Pu": 4.03}, "net_spin_moment_μB_per_formula_unit": 4.0}, "list_of_orders": [{"order": "parallel spins", "energy_meV_per_magnetic_atom": 0}, {"order": "spins opposed in 2/3 of the Pu–Pu pairs at 6.83 Å and 1/3 at 7.61 Å", "energy_meV_per_magnetic_atom": 0.5}, {"order": "spins opposed in 2/3 of the Pu–Pu pairs at 6.83 Å and 2/3 at 7.61 Å", "energy_meV_per_magnetic_atom": 1.0}, {"order": "spins opposed in none of the Pu–Pu pairs at 6.83 Å and all at 7.61 Å", "energy_meV_per_magnetic_atom": 1.3}]}, "structure": {"cell": {"a": 6.828, "c": 19.542}, "sites": [["Ca", "3a", 0, 0, 0], ["Pu", "3b", 0, 0, 0.5], ["Br", "18f", -0.0163, 0.3187, 0.5829]], "relaxed_in": "r²SCAN+rVV10", "starting_structure": "a calculated one from the Alexandria database"}, "ground_state": {"method": "r²SCAN+rVV10", "program": "dft", "energy_above_hull_meV_per_atom": 21}, "notes_on_the_results": {"notes": ["By their coarse meshes of k-points, the list's energies can be several meV off.", "The magnetic order is undecided, since the lowest states are too close to rank with confidence. One of them has opposed spins and no net moment, and the values are for another.", "This is the lowest state found from four collinear starts. The list's distances and energies, per Pu, are from rougher runs with fewer k-points, on the structure relaxed from parallel spins. With the full k-points, and relaxed only where that promised a gain, the best other state lies 0.5 meV per Pu higher. The gap depends on the order: in r²SCAN+rVV10 and on the same k-points, another state, with opposed spins and no net moment, has a gap that is 0.11 eV wider. In the rougher runs, an opposed order at +1.3 meV per Pu has a gap in r²SCAN+rVV10 that is 0.20 eV wider than parallel spins'."]}}